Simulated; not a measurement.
{"formula": "Ca4Al6CrO16", "space_group": "I-4", "property": "point defect", "of": {"defect": "O vacancy", "site_is_one_of": [["O", "8g", -0.0135, 0.6446, 0.1493], ["O", "8g", 0.0229, 0.8419, 0.9042], ["O", "8g", 0.0692, 0.1484, 0.5963], ["O", "8g", 0.1481, 0.6647, 0.7039]]}, "method": {"name": "r²SCAN supercell at one k-point, searched from several starting structures in PBEsol, corrected for its size, and set against HSE06's band edges", "program": "VASP 6.6.1, with our DFT code for the band edges and the permittivity, and pydefect 0.10.1 for the correction", "known_error": "Seven anion vacancies' levels were 0.6 eV from measured ones on average; formation energies were 0.5 eV off for Schottky and Frenkel pairs, nearly all in halides, and a like calculation of neutral oxygen vacancies was 0.8 eV off."}, "notes": ["Only the nearest neighbours are listed, so longer bonds may be left out.", "The remaining notes are on the crystal's structure and ground state.", "In a chromate or an alkali metal's vanadate, the gap in r²SCAN can be too wide, as four were by 15 to 23% in our tests."], "caution": "Some of these results are doubtful; see the notes after them.", "structure": {"cell": {"a": 9.233, "c": 9.385}, "sites": [["Ca", "8g", 0.2078, 0.2608, 0.0246], ["Al", "2a", 0, 0, 0], ["Al", "2b", 0, 0, 0.5], ["Al", "8g", 0.0142, 0.2482, 0.7449], ["Cr", "2c", 0, 0.5, 0.25], ["O", "8g", -0.0135, 0.6446, 0.1493], ["O", "8g", 0.0229, 0.8419, 0.9042], ["O", "8g", 0.0692, 0.1484, 0.5963], ["O", "8g", 0.1481, 0.6647, 0.7039]], "relaxed_in": "r²SCAN", "starting_structure": "a calculated one from the Materials Project"}, "values": {"stable_charges": null, "transition_levels": null, "formation_energy_with_fermi_level_at_valence_band_top_eV": null, "formation_energy_with_fermi_level_in_mid_gap_eV": null}, "ground_state": {"method": "r²SCAN", "program": "our DFT code", "energy_above_hull_meV_per_atom": 22, "magnetic_order": "none"}, "notes_on_the_results": {"notes": ["The perfect crystal gains by a distortion that a defect or a carrier set off in another calculation, so it is probably unstable at 0 K, and these numbers are for the undistorted form.", "Charges from +2 to 0 were calculated, in a supercell of 108 atoms whose images lie 13.1 Å apart. There, at one mean-value k-point, away from Γ, VASP relaxed eight defect structures with PBEsol, and then, with r²SCAN, the best at each charge that the defect held. A relaxation stops, often at its first step in the second functional, once it is predicted to gain under 4 meV more in the first or 8 meV in the second, and that gain is counted. One that runs out of steps may have up to 50 meV left. The size correction (after Kumagai and Oba) uses a static permittivity of 7.9 to 8.2 by axis. Of the four sites that O has, only three were calculated.", "The band edges are HSE06's, by our DFT code, 4.3 eV apart. Aligned by the mean electrostatic potential, HSE06's valence-band top lies 0.79 eV below r²SCAN's, and its conduction-band bottom 0.49 eV above r²SCAN's, whose gap is 2.98 eV with the supercell's settings. Unless it is said below, a deep level stays put while those edges move, so its depth changes by that edge's shift.", "The defect's levels aren't settled, since at a charge of +2 a run didn't finish or didn't settle.", "The study goes on without counting those runs of the defect, so none of the numbers below is settled. As the Fermi level rises through the gap, the defect's charge goes from +2 to +1, then 0. (+2/+1) lies 0.12 eV above the valence-band top and 4.14 eV below the conduction-band bottom. (+1/0) lies 2.48 eV above the valence-band top and 1.78 eV below the conduction-band bottom.", "At a charge of +2, one O atom nearby moves 1.0 Å, to lie between two empty sites, and then has 1 Cr at 1.60 Å, while 4 other O atoms move 0.5 to 0.6 Å. At a charge of +1, with one unpaired electron and 82% of the atoms' spin on one Cr, its nearest Cr (at first 1.64 Å away) moves about 0.1 Å inwards. At a charge of 0, its nearest Cr (at first 1.64 Å away) moves about 0.05 Å inwards.", "Formation energy, not settled: 1.52 eV with the Fermi level in mid-gap (−0.73 eV at the valence-band top and 1.87 eV at the conduction-band bottom), under the conditions of growth that favour the defect most, with a chemical potential, counted from the element at 0 K, of −1.59 eV for O, in equilibrium with solid CaAl₂O₄ from the Materials Project, solid CaCrO₄ from the Materials Project, solid Ca₅Al₆O₁₄ from the Materials Project and solid CaCr₂O₄ from the Materials Project. Under the conditions that favour it least, it costs 0.49 eV more. Where the energy is below zero, the defect would form until it had moved the Fermi level. These energies put the crystal 22 meV per atom above its competing phases of other formulas, which is within the functional's error, so it is taken as level with them, which narrows the chemical potentials' range or fixes them.", "At a charge of 0 the defect can capture a hole from the valence-band top, which frees 2.48 eV. Its luminescence isn't settled, since its levels aren't, so these numbers are only for information. The atoms then move, by 9.2 amu^½ Å in mass-weighted distance, and give 1.45 eV to phonons, so the emission peaks at 1.03 eV. Of that relaxation, 0.52 eV is the correction for the cell's size, mostly for the ions' polarisation beyond it. The motion and its forces are only those within the cell. By the forces that set off that motion, the phonons' mean energy is 40 meV, and so the Huang–Rhys factor is 36. That makes the band 0.57 eV wide at half its height in the cold, and 0.70 eV at 300 K. The two states' parabolas cross 0.18 eV up, which is the classical barrier to capture without light. Any error in HSE06's gap passes into these energies.", "At a charge of +2 at least one starting structure didn't settle, or rearranged the whole cell, and is left out. It didn't settle on every site, so a lower one may have been missed. No run was made at a negative charge, since the search stops where PBEsol shows no level of the defect's own for more electrons, so such a state isn't ruled out. That near the valence-band top, and at so high a charge, (+2/+1) may not lie in the gap at all, given the error of the correction for the cell's size."]}, "run_times": {"this_property": ["Our DFT code, r²SCAN single point (27 atoms, 3×3×3 k-mesh): 8 s on 4 vCPUs (Intel Xeon 6975P-C).", "Our DFT code, HSE06 single point (27 atoms, 16 k-points): 74 s on 16 vCPUs (Intel Xeon).", "Our DFT code, r²SCAN single point with band energies (27 atoms, 4×4×4 k-mesh, bands at 4 k-points): 24 s on 4 vCPUs (Intel Xeon).", "Our DFT code, r²SCAN DFPT Γ-point phonons, permittivity and Born charges with their ground state (27 atoms, 3×3×3 k-mesh, further k-points of its own for the field's response): 52 s on 16 vCPUs (AMD EPYC).", "pydefect, finite-size charge corrections, 10 runs: 2 to 3 s each on 4 vCPUs, summing to 22 s.", "Its runs, timed or not, include those on the perfect crystal, and any on an element, but not those behind its hull of competing phases."]}}